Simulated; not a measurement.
{"formula": "MnCu5", "space_group": "C2/m", "property": "orbital make-up of the electronic states", "method": {"name": "r²SCAN, with Löwdin's projections of the states", "program": "our DFT code", "known_error": "In our tests on 61 crystals, our DFT code and VASP agreed within 0.05 eV on a centre and 1 point on a share nine times in ten, but another choice of orbitals often changes a share by 10 to 60% of itself, and typically moves a centre by 0.1 eV, or by 0.3 for an early metal's d and 0.7 for a metal's p."}, "notes": ["Our DFT code projects the states on free atoms' orbitals, made orthogonal by Löwdin's method, and our own script averages over energy, so counts and shares are approximate.", "A shell's centre is the mean energy of the middle 80% of its filled states, over all its element's atoms, and its marks are the means around their 10% and 90% points. Its count includes its share of the bonds, so a formally empty shell has one too.", "Energies are from the Fermi level, and states are counted down to −12 eV. A shell may have gaps between its marks, so its centre is a mean and needn't be a level. Weight in a distant band can pull a mark far out, and the centre too.", "Densities of states are of both spins, and are converged to about 5%, except beside narrow peaks and in dips. Those at the Fermi level are averaged over about 0.1 eV, so beside a steep edge they take in its tail.", "The remaining notes are on the crystal's structure and ground state.", "r²SCAN can give a metal moments that are too large, or that the real one lacks, and can choose the wrong order."], "caution": "Some of these results are doubtful; see the notes after them.", "values": {"filled_shells": {"Mn 3d": {"electrons_per_atom": 5.6, "centre_eV": -3.21, "lower_mark_eV": -5.1, "upper_mark_eV": -1.3}, "Cu 3d": {"electrons_per_atom": 9.8, "centre_eV": -3.16, "lower_mark_eV": -4.6, "upper_mark_eV": -1.9}}, "states_at_the_fermi_level_per_eV_per_atom": 0.35, "mean_states_per_eV_per_atom_in_ranges_from_the_fermi_level": {"−1.5 to 0 eV": 0.38, "−0.3 to 0 eV": 0.37, "0 to 0.3 eV": 0.32, "0 to 1.5 eV": 0.36}, "shares_at_the_fermi_level_percent": {"Mn 3d": 24, "Cu 3d": 22, "the rest": 54}, "states_at_the_fermi_level_per_eV_per_atom_of_its_element": {"Mn 3d": 0.51, "Cu 3d": 0.093}}, "structure": {"cell": {"a": 4.462, "b": 7.7, "c": 4.451, "beta": 109.97}, "sites": [["Mn", "2a", 0, 0, 0], ["Cu", "2d", 0, 0.5, 0.5], ["Cu", "4g", 0, 0.3337, 0], ["Cu", "4h", 0, 0.1706, 0.5]], "relaxed_in": "r²SCAN", "starting_structure": "a calculated one from the Alexandria database"}, "ground_state": {"method": "r²SCAN", "program": "our DFT code", "energy_above_hull_meV_per_atom": 26, "magnetic_order": "ferromagnetic"}, "notes_on_the_results": {"notes": ["Within 1.5 eV of the Fermi level the density of states, per eV and atom and averaged over about 0.1 eV, is highest (0.46) at the lower end of that range. Within 1.5 eV of the Fermi level it is lowest (0.29) at +0.35 eV.", "The rest of the states lies in shells that aren't named, such as most elements' outer s, or in no orbital, as between the atoms. At the Fermi level it is so large that the named shells are a poor description. Most metals' empty p shells aren't projected on, so their neighbours' counts and shares take in part of that weight."]}, "run_times": {"this_property": ["Our DFT code, r²SCAN single point with density of states (6 atoms, 900 k-points, 5,184-point k-mesh for the density of states, spin-polarised): 75 s on 16 vCPUs (AMD EPYC)."]}}